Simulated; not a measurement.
{"formula": "CrP4", "space_group": "C2/c", "property": "the elastic constants, and the bulk, shear and Young's moduli, in HSE06+D3", "method": {"name": "small strains in HSE06, starting from the crystal as relaxed in HSE06+D3", "program": "dft", "run_in": "HSE06+D3", "as_run": ["The DFT code strained the relaxed crystal in HSE06+D3. Its stresses aren't corrected for its coarse k-mesh, since we make no such correction for a magnetic insulator."], "by_quantity": ["bulk modulus: HSE06+D3, Hill's mean"], "in_general": "The crystal is relaxed in HSE06, with D3 dispersion if its ground state is in HSE06+D3 or has layers, chains or molecules, and strained slightly along each independent direction, in its magnetic order. Each cell's atoms are relaxed on a coarse k-mesh, and r²SCAN's change of stress on a fine one corrects for that, except in magnetic, correlated or nearly gapless insulators. The moduli are Hill's means at 0 K. The DFT code relaxes the crystal and each strained cell's atoms, and gives the stresses. Our own scripts combine them and fit the constants."}, "notes": ["The DFT code strained the relaxed crystal in HSE06+D3. Its stresses aren't corrected for its coarse k-mesh, since we make no such correction for a magnetic insulator."], "caution": "Some of these results are doubtful; see the notes after them.", "values": {"bulk_modulus_in_HSE06+D3_in_GPa": 104, "shear_modulus_in_HSE06+D3_in_GPa": 86, "Young's_modulus_in_HSE06+D3_in_GPa": 202}, "structure": {"cell": {"a": 5.113, "b": 10.706, "c": 5.817, "beta": 111.08}, "sites": [["Cr", "4e", 0, 0.0696, 0.25], ["P", "8f", 0.227, 0.2734, 0.8109], ["P", "8f", 0.2267, 0.4154, 0.3187]], "relaxed_in": "HSE06+D3", "starting_structure": "a calculated one from the Materials Project"}, "notes_on_the_results": {"notes": ["Elastic constants in GPa (atoms relaxed under strains of about 1%, x along a and y in the plane of a and b): C₁₁ = 330, C₁₂ = 81.1, C₁₃ = 23.4, C₂₂ = 279, C₂₃ = −9.7, C₃₃ = 223, C₄₄ = 31.1, C₅₅ = 76.7, C₆₆ = 159, C₁₅ = 20.8, C₂₅ = 4.8, C₃₅ = 45.2, C₄₆ = 15.4.", "A polycrystal, by Hill's mean: bulk modulus 104 GPa, shear modulus 85.6 GPa, Young's modulus 202 GPa, Poisson's ratio 0.18. The crystal is so anisotropic that the mean is only a rough guide, since Reuss's and Voigt's bounds put the shear modulus between 68.5 and 103 GPa."]}, "run_times": {"this_calculation": ["HSE06+D3 relaxation in a fixed cell for the elastic constants, 9 runs (20 atoms, 24 k-points, spin-polarised): from 52 s (3 steps) to 2.8 min (4 steps) on 16 vCPUs, summing to 12 min."]}}